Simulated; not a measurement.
{"formula": "CaPtGeSi", "space_group": "Cmcm", "property": "relaxed structure and formation energy", "method": {"name": "r²SCAN", "program": "dft", "known_error": "On alloys and other crystals with few anions or none in our tests, it missed measured formation enthalpies by 0.05 eV per atom and volumes by 1.5% on average. Its competing phases and elements may have used one too. Put on one zero, their energies agreed within 0.13 meV per atom in nine of ten, but about one magnetic run in fifty ended in another state."}, "notes": ["A learned potential took the relaxation's first steps, and DFT finished it. No distortion of lower symmetry was looked for, except any that an order of spins or orbitals brings, so the crystal may be unstable against one.", "The values with spin–orbit coupling rest on a further run, with no atom moved. All the others leave it out.", "The hull is built from a list of measured and predicted phases of these elements, in the same method. Most of those were relaxed by a learned potential and then loosely by DFT, which in a few left the potential's cell as it was.", "In our tests the cohesive energies of 22 transition metals missed by 0.4 eV per atom on average, and a compound carries its elements' errors in proportion.", "The states at the Fermi level are averaged over about 0.1 eV.", "The formation energy is relative to fcc Ca, fcc Pt, diamond Ge and diamond Si.", "Our list of phases has no other structure of this formula, so none was compared."], "structure": {"cell": {"a": 4.268, "b": 17.722, "c": 4.095}, "sites": [["Ca", "4c", 0, 0.1076, 0.25], ["Pt", "4c", 0, 0.3198, 0.25], ["Ge", "4c", 0, 0.4599, 0.25], ["Si", "4c", 0, 0.7519, 0.25]], "relaxed_in": "r²SCAN", "before_relaxation": {"source": "a guess, made by putting other elements into another crystal's structure, and relaxing or resizing it with learned potentials", "space_group": "Cmcm", "cell": {"a": 4.257, "b": 17.736, "c": 4.13}, "sites": [["Ca", "4c", 0, 0.1067, 0.25], ["Pt", "4c", 0, 0.32, 0.25], ["Ge", "4c", 0, 0.4595, 0.25], ["Si", "4c", 0, 0.7514, 0.25]]}}, "values": {"formation_energy_eV_per_atom": -0.863, "energy_above_hull_meV_per_atom": 0, "cohesive_energy_eV_per_atom": 4.94, "band_gap_eV": 0.0, "states_at_fermi_level_per_eV_per_atom": 0.35, "unenhanced_sommerfeld_coefficient_mJ_per_K2_per_mol_of_atoms": 0.83, "density_g_per_cm3": 7.2, "volume_Å3_per_atom": 19.36, "magnetic_order": "none", "formation_energy_with_spin_orbit_eV_per_atom": -0.859, "band_gap_with_spin_orbit_eV": 0.0, "states_at_fermi_level_with_spin_orbit_per_eV_per_atom": 0.36, "dimensions_of_bonding": 3, "is_polar": false, "nearest_neighbours_Å": {"Pt–Si": 2.41, "Pt–Ge": 2.48, "Ca–Ge": 3.19}, "neighbours": {"Ca": "6 Ge (4 at 3.19 and 2 at 3.38 Å), 4 Si (2 at 3.22 and 2 at 3.33 Å) and 4 Pt at 3.22 Å", "Pt": "4 Si (2 at 2.41 and 2 at 2.45 Å), 1 Ge at 2.48 Å and 4 Ca at 3.22 Å", "Ge": "1 Pt at 2.48 Å, 2 Ge at 2.49 Å and 6 Ca (4 at 3.19 and 2 at 3.38 Å)", "Si": "4 Pt (2 at 2.41 and 2 at 2.45 Å), 4 Si at 2.96 Å and 4 Ca (2 at 3.22 and 2 at 3.33 Å)"}, "shortest_distances_of_other_pairs_Å": {"Pt–Pt": 3.86}, "lowest_mixture_of_other_formulas": [{"formula": "Ca2PtGe3", "space_group": "P6/mmm", "share_of_atoms": 0.429, "formation_energy_eV_per_atom": -0.817, "structure_is_from": "OQMD"}, {"formula": "Ca2Pt3Si5", "space_group": "Ibam", "share_of_atoms": 0.357, "formation_energy_eV_per_atom": -0.881, "structure_is_from": "the Materials Project"}, {"formula": "CaPt2Si2", "space_group": "P4/nmm", "share_of_atoms": 0.179, "formation_energy_eV_per_atom": -1.013, "structure_is_by_analogy": true}, {"formula": "Ge", "share_of_atoms": 0.036}], "energy_above_that_mixture_meV_per_atom": -18}, "notes_on_the_results": {"notes": ["The relaxed crystal is itself among the listed phases, one built by analogy with a form of LaPtGeSi.", "No moments survive from a start with parallel spins."]}, "run_times": {"relaxation_and_ground_state": ["The learned potential PET-MAD, first guess at the structure, which DFT may not use (8 atoms): 18 s on 4 vCPUs (AMD EPYC).", "r²SCAN single point, 4 runs (8 atoms): from 7 s (64 k-points, spin-polarised) to 18 s (192 k-points, spin-polarised, light settings) on 4 vCPUs (AMD EPYC), summing to 48 s.", "r²SCAN relaxation, 2 runs (8 atoms): 11 s (540 k-points, 3 steps) and 13 s (270 k-points, 5 steps) on 16 vCPUs (AMD EPYC).", "r²SCAN single point with band energies (8 atoms, 270 k-points, bands at 254 k-points): 10 s on 16 vCPUs (AMD EPYC).", "r²SCAN single point with density of states (8 atoms, 189 k-points, 1,512-point k-mesh for the density of states): 4 s on 16 vCPUs (AMD EPYC).", "r²SCAN+SOC single point with density of states (8 atoms, 189 k-points, 1,512-point k-mesh for the density of states): 33 s on 16 vCPUs (AMD EPYC).", "Together these used 23 vCPU-minutes."]}}